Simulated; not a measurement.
{"formula": "SrCuScSe3", "space_group": "P2_1/m", "property": "point defect", "of": {"defect": "F on Se's site", "site": ["Se", "2e", 0.5533, 0.25, 0.8432]}, "method": {"name": "r²SCAN supercell at one k-point, searched from several starting structures in PBEsol, corrected for its size, and set against HSE06's band edges", "program": "VASP 6.6.1, with our DFT code for the band edges and the permittivity, and pydefect 0.10.1 for the correction"}, "notes": ["F₂ is taken as no richer than at 1000 K and 1 bar, and all else is at 0 K.", "Only the nearest neighbours are listed, so longer bonds may be left out.", "The remaining notes are on the crystal's structure and ground state.", "r²SCAN puts Cu's and Ag's filled d levels too high, so such a compound's gap is typically 0.6 to 1.1 eV too narrow, and can close."], "caution": "Some of these results are doubtful; see the notes after them.", "values": {"host_band_gap_eV": 1.3, "stable_charges": [1, 0], "transition_levels": [{"charges": "+1/0", "above_valence_band_eV": 1.27, "below_conduction_band_eV": 0.03, "kind": "shallow donor"}], "formation_energy_with_fermi_level_at_valence_band_top_eV": {"+1": 1.04, "0": 2.31}, "formation_energy_with_fermi_level_in_mid_gap_eV": 1.69, "growth_for_these_energies": {"favours_the_defect": "most", "chemical_potentials_from_elements_at_0_K_eV": {"F": -4.41, "Se": -0.75}, "in_equilibrium_with": ["elemental Cu", "solid SrSe from the Materials Project", "solid SrSc₂Se₄ (structure by analogy)", "solid Sr₂ScF₇ from the Materials Project"]}}, "structure": {"cell": {"a": 8.25, "b": 3.975, "c": 8.936, "beta": 105.5}, "sites": [["Sr", "2e", 0.1986, 0.25, 0.2465], ["Cu", "2e", 0.0796, 0.25, 0.5853], ["Sc", "2e", 0.676, 0.25, 0.1618], ["Se", "2e", 0.1067, 0.25, 0.8649], ["Se", "2e", 0.5533, 0.25, 0.8432], ["Se", "2e", 0.7656, 0.25, 0.4726]], "relaxed_in": "r²SCAN", "starting_structure": "a calculated one from the Open Quantum Materials Database"}, "ground_state": {"method": "r²SCAN", "program": "our DFT code", "energy_above_hull_meV_per_atom": 6, "magnetic_order": "none"}, "notes_on_the_results": {"notes": ["Charges from +1 to −1 were calculated, in a supercell of 48 atoms whose images lie 10.4 Å apart. There, at one mean-value k-point, away from Γ, VASP relaxed 13 defect structures with PBEsol, and then, with r²SCAN, the best at each charge that the defect held. A relaxation stops, often at its first step in the second functional, once it is predicted to gain under 4 meV more in the first or 8 meV in the second, and that gain is counted. One that runs out of steps may have up to 50 meV left. The size correction (after Kumagai and Oba) uses a static permittivity of 12.4 to 18.1 by axis. Of three sites it is on the one that is lowest at a charge of +1, by 0.16 and 0.29 eV in PBEsol. Its other charges were started only there, and on another site its levels may differ.", "Aligned by the mean electrostatic potential, HSE06's valence-band top lies 0.47 eV below r²SCAN's, and its conduction-band bottom 0.18 eV above r²SCAN's, whose gap is 0.65 eV with the supercell's settings. Unless it is said below, a deep level stays put while those edges move, so its depth changes by that edge's shift.", "The level (+1/0) is shallow: no deeper state of its electron was found by a search that began in PBEsol, and a hydrogen-like model with a calculated band mass of 0.57 free-electron masses binds it by roughly 0.032 eV.", "At a charge of +1, it has 1 Sc at 2.18 Å and 2 Sr at 2.60 Å, where Se had 3 Sc at 2.74 Å and 2 Sr at 3.11 Å (of which 2 Sc are now 3.56 Å away), and lies 0.8 Å off the site.", "At a charge of −1 the extra electrons spread widely from each of the search's usual starting structures that settled in PBEsol, whose conduction band lies too low. So four distorted starting structures were relaxed again at a k-point where that band lies 0.22 eV higher. None gave a settled structure with those electrons localised in the gap. A DX centre isn't ruled out.", "The remaining notes are on the crystal's structure and ground state.", "The crystal lies 6 meV per atom above another structure of this formula, one from OQMD in space group Cmcm."], "on_the_method": {"known_error": "Twenty donors' levels were 0.15 eV from measured ones on average, but the seven deeper than 0.1 eV were 0.4 off and the worst 1.4; formation energies were 0.5 eV off for Schottky and Frenkel pairs, nearly all in halides, and a like calculation of neutral oxygen vacancies was 0.8 eV off."}}, "run_times": {"this_property": ["Our DFT code, r²SCAN single point (12 atoms, 36 k-points): 12 s on 4 vCPUs (AMD EPYC).", "Our DFT code, HSE06 single point with band energies (12 atoms, 48 k-points, bands at 1 k-point): 1.7 min on 16 vCPUs (AMD EPYC).", "Our DFT code, r²SCAN single point with band energies (12 atoms, 72 k-points, bands at 4 k-points): 20 s on 4 vCPUs (AMD EPYC).", "Our DFT code, r²SCAN DFPT Γ-point phonons, permittivity and Born charges with their ground state (12 atoms, 144 k-points, further k-points of its own for the field's response): 2.5 min on 16 vCPUs (AMD EPYC).", "pydefect, finite-size charge corrections, 12 runs: 2 to 3 s each on 4 vCPUs (AMD EPYC), summing to 32 s.", "Its runs, timed or not, include those on the perfect crystal, and any on an element, but not those behind its hull of competing phases."]}}